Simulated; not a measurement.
{"formula": "Sc5IrAg4", "space_group": "P4/mmm", "property": "Bader charges", "method": {"name": "r²SCAN, with Bader's analysis of the density", "program": "our DFT code", "known_error": "In our tests on over 100 crystals, our DFT code's and VASP's mean charges of an element differed by 0.01 e in the median, and by about 0.3 e at most, in perchlorates, where our DFT code's match a calculation with all the electrons."}, "notes": ["Sites are numbered by element in the order of the structure's list, and are given only where an element's atoms differ by 0.05 e or more.", "A Bader charge is not an oxidation state: in a salt it's usually smaller, and in an alloy it also counts how the atoms share the space.", "Our own script averages the atoms' charges, and gives any maximum of the density on a bond between two like atoms of a non-metal or metalloid to those atoms.", "Electrons between the atoms, as in an electride, count as an atom's unless the density has a maximum there.", "The values leave out spin–orbit coupling."], "structure": {"cell": {"a": 3.329, "c": 17.315}, "sites": [["Sc", "1a", 0, 0, 0], ["Sc", "2g", 0, 0, 0.2048], ["Sc", "2g", 0, 0, 0.4109], ["Ir", "1d", 0.5, 0.5, 0.5], ["Ag", "2h", 0.5, 0.5, 0.1013], ["Ag", "2h", 0.5, 0.5, 0.3067]], "relaxed_in": "r²SCAN", "starting_structure": "a calculated one from the Alexandria database"}, "values": {"mean_charges_e": {"Sc": 1.57, "Ir": -1.99, "Ag": -1.46}, "charges_of_unlike_sites_e": {"Sc1": 1.54, "Sc2": 1.54, "Sc3": 1.61, "Ag1": -1.53, "Ag2": -1.4}, "mean_basin_volumes_Å3": {"Sc": 11.5, "Ir": 27.0, "Ag": 26.8}}, "ground_state": {"method": "r²SCAN", "program": "our DFT code", "energy_above_hull_meV_per_atom": 26, "magnetic_order": "none"}, "run_times": {"this_property": ["Our DFT code, r²SCAN single point with Bader charges (10 atoms, 484 k-points): 24 s on 4 vCPUs (AMD EPYC)."]}}